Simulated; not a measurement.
{"formula": "Ca2BiNiO6", "space_group": "P2_1/m", "property": "relaxed structure and formation energy", "method": {"name": "r²SCAN+U (U = 2.4 eV on Ni)", "program": "dft", "known_error": "On oxides and halides with a U in our tests, it missed measured formation enthalpies by 0.03 eV per atom and volumes by 1% on average. Its competing phases and elements may have used any of our builds. Put on one zero, their energies agreed within 0.13 meV per atom in nine of ten, but about one magnetic run in fifty ended in another state."}, "notes": ["The values with spin–orbit coupling rest on a further run, with no atom moved and the spins started along c. All the others leave it out. In our tests on four compounds of Pb, formation energies lay 0.12 eV per atom below measured enthalpies on average without the coupling, and 0.03 below with it.", "The hull is built from a list of measured and predicted phases of these elements, in the same method. Most of those were relaxed by a learned potential and then loosely by DFT, which in a few left the potential's cell as it was.", "The energies of the metals with a U, and of O₂, F₂ and Cl₂, each have a shift that is fitted to measured formation enthalpies.", "The states at the Fermi level are averaged over about 0.1 eV.", "A label such as Ca1 counts that element's sites, in the structure's order.", "The formation energy is relative to fcc Ca, rhombohedral Bi, Ni's fitted energy and O₂'s fitted energy.", "r²SCAN+U can choose the wrong magnetic order, or give one to a crystal that really has none."], "caution": "Some of these results are doubtful; see the notes after them.", "structure": {"cell": {"a": 5.423, "b": 7.89, "c": 5.718, "beta": 91.7}, "sites": [["Ca", "2e", 0.0182, 0.25, 0.4174], ["Ca", "2e", 0.4759, 0.25, 0.9473], ["Ni", "2a", 0, 0, 0], ["Bi", "2d", 0.5, 0, 0.5], ["O", "2e", 0.6187, 0.25, 0.5421], ["O", "2e", 0.9012, 0.25, 0.0275], ["O", "4f", 0.1984, 0.0539, 0.6984], ["O", "4f", 0.2936, 0.0563, 0.1921]], "relaxed_in": "r²SCAN+U (U = 2.4 eV on Ni)", "before_relaxation": {"source": "a guess, made by putting other elements into a known structure and scaling its cell", "space_group": "P2_1/m", "cell": {"a": 5.502, "b": 7.76, "c": 5.679, "beta": 90.62}, "sites": [["Ca", "2e", 0.0168, 0.25, 0.4307], ["Ca", "2e", 0.4844, 0.25, 0.9541], ["Ni", "2a", 0, 0, 0], ["Bi", "2d", 0.5, 0, 0.5], ["O", "2e", 0.6041, 0.25, 0.535], ["O", "2e", 0.9074, 0.25, 0.0303], ["O", "4f", 0.2082, 0.0478, 0.6963], ["O", "4f", 0.3049, 0.0508, 0.2082]]}}, "values": {"formation_energy_eV_per_atom": -1.929, "energy_above_hull_meV_per_atom": 82, "band_gap_eV": 0.0, "states_at_fermi_level_per_eV_per_atom": 0.12, "unenhanced_sommerfeld_coefficient_mJ_per_K2_per_mol_of_atoms": 0.28, "density_g_per_cm3": 6.03, "volume_Å3_per_atom": 12.23, "magnetic_order": "ferromagnetic", "kind_of_order_is_decided_in_this_method": true, "net_moment_μB_per_formula_unit": 1.0, "formation_energy_with_spin_orbit_eV_per_atom": -1.883, "band_gap_with_spin_orbit_eV": 0.0, "states_at_fermi_level_with_spin_orbit_per_eV_per_atom": 0.12, "dimensions_of_bonding": 3, "is_polar": false, "nearest_neighbours_Å": {"Ni–O": 1.96, "Bi–O": 2.06, "Ca–O": 2.3}, "neighbours": {"Ca1": "8 O at 2.30 to 2.74 Å [1 more O at 3.31 Å]", "Ca2": "8 O at 2.31 to 2.85 Å [1 more O at 3.16 Å]", "Ni": "6 O (2 at 1.96, 2 at 2.05 and 2 at 2.10 Å) [NiO₆ octahedron]", "Bi": "6 O (2 at 2.06, 2 at 2.09 and 2 at 2.11 Å) [BiO₆ octahedron]", "O1": "2 Bi at 2.09 Å (142° apart) and 2 Ca at 2.30 and 2.46 Å", "O2": "2 Ni at 2.05 Å (148° apart) and 2 Ca at 2.30 and 2.34 Å", "O3": "1 Bi at 2.06 Å, 1 Ni at 2.10 Å (Bi–O–Ni 147°) and 3 Ca (1 at 2.42, 1 at 2.56 and 1 at 2.74 Å)", "O4": "1 Ni at 1.96 Å, 1 Bi at 2.11 Å and 3 Ca (1 at 2.31, 1 at 2.52 and 1 at 2.85 Å)"}, "shortest_distances_of_other_pairs_Å": {"Ca–Ni": 3.1, "Ca–Bi": 3.24, "Ca–Ca": 3.71, "Ni–Bi": 3.88, "Ni–Ni": 3.94, "Bi–Bi": 3.94}, "lowest_mixture_of_other_formulas": [{"formula": "Ca4Bi2O9", "space_group": "P2_1/c", "share_of_atoms": 0.75, "formation_energy_eV_per_atom": -2.347, "structure_is_by_analogy": true}, {"formula": "Ni7O8", "space_group": "Fm-3m", "share_of_atoms": 0.214, "formation_energy_eV_per_atom": -1.166, "structure_is_from": "our own calculations"}, {"formula": "O2", "share_of_atoms": 0.036}], "energy_above_that_mixture_meV_per_atom": 82}, "notes_on_the_results": {"notes": ["DFT reaches this structure both by itself and after a learned potential has taken the relaxation's first steps. No distortion of lower symmetry was looked for, except any that an order of spins or orbitals brings, so the crystal may be unstable against one.", "Through its 8 O, Ca1 shares faces with 2 Ni, edges with 4 Ca and 4 Bi, and corners with 6 Ca and 2 Ni. Through its 8 O, Ca2 shares faces with 2 Bi, edges with 4 Ca and 4 Ni, and corners with 6 Ca and 2 Bi. Through its 6 O, Ni shares faces with 2 Ca, edges with 4 Ca, and corners with 2 Ca, 2 Ni (Ni–O–Ni 148°) and 4 Bi. Through its 6 O, Bi shares faces with 2 Ca, edges with 4 Ca, and corners with 2 Ca, 4 Ni and 2 Bi (Bi–O–Bi 142°).", "Another structure of this formula, one from the Materials Project in space group C2/m, lies 11 meV per atom below the crystal. That structure has a formation energy of −1.939 eV per atom and 12.2 Å³ per atom, and is listed with 10 atoms in its primitive cell. On its own mesh of k-points, that structure's gap is 0.9 eV in r²SCAN+U (a full calculation may find another magnetic order, and a gap that differs by about 1 eV).", "Occupations of the d shells' natural orbitals, out of 1 for each spin, with U = 2.4 eV on Ni: Ni, majority 1.00 × 2, 0.99, 0.96, 0.79 and minority 1.00 × 2, 0.99, 0.24, 0.18.", "The electrons with a U may settle in several states, and this is the lowest that a search found in this cell.", "It has no gap, as the valence and conduction bands overlap, by at least 0.26 eV.", "With spin–orbit coupling it has no gap, as the valence and conduction bands, of both spins together, overlap by at least 0.27 eV. Without it there is none, as they overlap by at least 0.26 eV. The two overlaps come from different k-points, so a change in them needn't all be the coupling's.", "The crystal comes out as a metal with its U, which suits insulators: a U favours moments, and an order of charges or orbitals that would open a gap can be missed."]}, "run_times": {"relaxation_and_ground_state": ["The learned potential PET-OMat, first guess at the structure, which DFT may not use (20 atoms): 9 s on 4 vCPUs (AMD EPYC).", "r²SCAN+U single point, 7 runs (20 atoms): from 15 s (24 k-points, spin-polarised, light settings) to 32 s (36 k-points, spin-polarised) on 4 vCPUs (AMD EPYC), summing to 2.7 min.", "r²SCAN+U single point, 23 runs (spin-polarised): from 16 s (20 atoms, 120 k-points, light settings) to 4.5 min (80 atoms, 120 k-points) on 16 vCPUs, summing to 19 min.", "r²SCAN+U search for the lowest filling of the orbitals, 3 runs (20 atoms, 12 k-points, spin-polarised, light settings): 18 to 53 s each on 4 vCPUs (AMD EPYC), summing to 2.1 min.", "r²SCAN+U relaxation, 7 runs (spin-polarised): from 24 s (20 atoms, 72 k-points, 5 steps) to 91 s (40 atoms, 45 k-points, 6 steps) on 16 vCPUs (AMD EPYC), summing to 7.3 min.", "r²SCAN+U single point with band energies, 3 runs (20 atoms, 480 k-points, spin-polarised): from 52 s (bands at 25 k-points) to 71 s (bands at 272 k-points) on 16 vCPUs (AMD EPYC), summing to 3.1 min.", "r²SCAN+U single point with density of states (20 atoms, 84 k-points, 672-point k-mesh for the density of states, spin-polarised): 37 s on 16 vCPUs (AMD EPYC).", "r²SCAN+U+SOC single point with density of states (20 atoms, 84 k-points, 672-point k-mesh for the density of states): 11 min on 16 vCPUs (AMD EPYC).", "r²SCAN+U+SOC single point with band energies (20 atoms, 84 k-points, bands at 15 k-points): 3.1 min on 16 vCPUs (AMD EPYC).", "Together these used 12 vCPU-hours."]}}